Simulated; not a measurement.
{"formula": "YbPtGe", "space_group": "Pnma", "property": "band gap", "method": {"name": "HSE06, without phonons or spin–orbit coupling", "program": "dft", "known_error": "In our tests HSE06 closed several narrow gaps, of up to 0.3 eV, and an optical one of 0.75 eV. A zero can also be false where the real crystal has a lower symmetry."}, "notes": ["The remaining notes are on the crystal's structure and ground state.", "A real form can lie above another if it is made at high pressure or temperature. DFT can also misrank two forms, as r²SCAN puts rutile above anatase, and hcp Co above bcc.", "r²SCAN binds trivalent Yb too weakly, by about 0.6 eV for each Yb atom beyond its usual error, and divalent YbCl₂ by 0.4, in our tests against measurement. It also puts Yb's filled 4f levels too high, which narrows the gap of a compound of divalent Yb or closes it."], "caution": "The crystal's structure or ground state is in some doubt; see the notes after the results.", "values": {"band_gap_eV": 0.0, "band_gap_with_spin_orbit_eV": null}, "measured": ["Measured: band gap 0 eV (a metal, no gap)."], "structure": {"cell": {"a": 7.008, "b": 4.374, "c": 7.481}, "sites": [["Yb", "4c", 0.0051, 0.25, 0.2027], ["Pt", "4c", 0.2965, 0.25, 0.913], ["Ge", "4c", 0.1885, 0.25, 0.5859]], "relaxed_in": "r²SCAN", "starting_structure": "a calculated one from the Materials Project"}, "ground_state": {"method": "r²SCAN", "program": "dft", "energy_above_hull_meV_per_atom": 6, "band_gap_eV": 0.0, "band_gap_with_spin_orbit_eV": 0.0, "magnetic_order": "none"}, "notes_on_the_results": {"notes": ["HSE06 with spin–orbit coupling wasn't run, since so plain a metal would have no gap with it either.", "The remaining notes are on the crystal's structure and ground state.", "The crystal lies 6 meV per atom above another structure of this formula, one built by analogy with a form of SmPtGe, in space group Pmmn.", "Spin–orbit coupling takes the ground state's density of states at the Fermi level from 0.96 to 2.05 per eV per atom. So large a change may come from a sharp peak, and is then unreliable."]}, "run_times": {"this_property": ["HSE06 single point with band energies (12 atoms, 72 k-points, bands at 6 k-points): 4.0 min on 16 vCPUs (AMD EPYC)."]}}